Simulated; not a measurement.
{"property": "core-level binding energies and their shifts (XPS)", "surface": "Ru(0001), with a quarter layer of O in hcp hollows (2×2)", "species": "SiH3(NEt2) ((diethylamino)silane), adsorbed whole. 1 of its H is bonded to 1 Ru of the surface; its Si is bonded to 1 Ru of the surface.", "structure_from": "r²SCAN+rVV10 in our DFT code relaxed it, after a search with a learned potential. It's the lowest structure found in which the adsorbate stays whole, but the search also met a lower product of a reaction. In that functional it lies at -1.51 eV from the clean slab and the free adsorbate.", "series": ["Core levels after adsorption of the monoaminosilanes on Ru(0001), with a quarter layer of O in hcp hollows (2×2), changing the amino group", "Core levels after adsorption of SiH3(NEt2) on the metals, nitrides and oxides that meet in selective deposition, changing the surface", "Core levels after adsorption of SiH3(NEt2) on Ru(0001), changing how the surface is ended"], "slab": "The slab was cut from the bulk crystal, with 4 atomic layers. The lowest 2 are held at the bulk's places. Here its cell has 64 Ru, 4 O, Si, 13 H, 4 C and N in all, on 1.01 nm², which makes 0.99 of the added species per nm².", "definition": "A binding energy is the energy that takes one electron out of that atom's core shell, with the other electrons relaxed and the nuclei held, as in the main line of an X-ray photoelectron spectrum (XPS). It counts from the Fermi level. For a shift from a gas, the clean face's work function is added. A shift is this line less the other, so that a positive one is a higher binding energy. Its initial-state part is the change in the depth of the shell's Kohn–Sham level without a hole, and its final-state part is the rest, which is negative where the hole is better screened. Satellites, multiplets and vibrations are left out.", "method": "Plane-wave PAW DFT in VASP 6.6.1, in r²SCAN, RPBE and PBEsol, all on that one structure, with a cutoff of 450 eV, real-space projectors, Gaussian smearing of 0.15 eV, a shifted 3×3 mesh, and the Coulomb kernel cut off across the vacuum. The PAW files are Ru, O, Si_GW, H, C and N_GW. Each energy is the difference of two self-consistent total energies, with and without the hole (ΔSCF). The hole is spherical and has no spin, and the rest of the core is frozen. The runs have no spin. The electron goes to the Fermi level. Our own classical correction, for a charge and its mirror image with the calculated dipole, takes out the repulsion of the hole's periodic images. Charges are Bader's, from critic2, and count the hole's own. They're only a rough guide to a shift, since a hole makes its atom's basin swell, and the border between two atoms of one element moves easily. So a species' gain of Bader electrons overstates what the hole draws from the slab, most of all where its atom is bonded to the surface. A bond here is a distance within about 0.4 Å of the sum of two covalent radii.", "scale": "The calculation gives only differences, so each functional is made to match one measured line of each element, which no shift depends on: Si 2p3/2 at 107.1 eV in SiH4 gas (our estimate from the 107.3 eV that Ozaki et al., 2016 give for Si 2p, which we take for the doublet's centre); N 1s at 405.52 eV in NH3 gas (as given by Jana and Herbert, 2023); C 1s at 290.84 eV in CH4 gas (as given by Wang and Chong, 2025); Ru 3d5/2 at 280 eV from the Fermi level in ruthenium (as given by the X-Ray Data Booklet).", "known_errors": "Our lab check was on faces of metals, clean and with atoms or small molecules. r²SCAN missed 19 measured shifts of the substrate's own top atoms by 0.07 eV on average, or 20% of their mean size (RPBE by 0.06 eV and PBEsol by 0.06 eV), and by 0.1 at most, and had the right sign in 15 of the 15 of 0.2 eV or more. It missed 34 binding energies by 0.20 eV on average, or 0.05% (RPBE by 0.26 eV and PBEsol by 0.27 eV), and by 0.7 at most. In a change of those from one species or surface to another it missed by 0.29 eV, or 23% of the changes' mean size. That met our own marks. It had no case like this one, with such a species on this sort of substrate, so these values' errors may be larger. On the molecules by which we chose the PAW files, r²SCAN's shifts differed on average from those of all-electron PySCF, whose whole core relaxes, by 0.18 eV for Si (7%; 6 molecules; 0.11 eV in the final-state part alone), 0.04 eV for N (1%; 8 molecules; 0.02 eV in the final-state part alone), 0.05 eV for C (1%; 10 molecules; 0.03 eV in the final-state part alone) and 0.34 eV for Ru (5%; 3 molecules; 0.07 eV in the final-state part alone). In tests on Al, Cu or Ru, a line moved by 0.02 eV on average and 0.07 at most with the holes twice as far apart, at the same coverage (6 holes, in PBEsol); by 0.01 eV on average and 0.02 at most with a finer k-mesh (6 holes, in PBEsol); by 0.04 eV on average and 0.14 at most with a cutoff of 600 eV and exact projectors (6 holes, in r²SCAN). At the top of a tall species the holes' distance moved one by 0.11 eV. No thicker slab of a metal was tested. No shift of a surface species from a free molecule was checked against measurements, and such a one also has the error of the face's vacuum level. The lines are for this coverage, and include the field of the species in the other cells. In three PBEsol tests outside metals, a quarter of the coverage moved a line by 0.14 to 0.37 eV, or 14 to 27% of the species' change to the vacuum level. A line also depends on its structure: bonds 0.02 Å shorter moved one molecule's Hf 4f by 0.22 eV.", "substrate": {"about": "Its own lines are of a hole in a supercell of 96 atoms of the bulk crystal, at the slab's calculated lattice. The scales' crystals have lattices of their own, so even a pure metal's line can differ a little from the one that sets its scale.", "binding_energy_eV": {"Ru 3d5/2": {"r²SCAN": 279.99, "RPBE": 280.0, "PBEsol": 279.99}}, "clean_face's_work_function_eV": {"r²SCAN": 5.21, "RPBE": 5.02, "PBEsol": 5.3}, "work_function_with_the_species_in_r²SCAN_eV": 4.32}, "lines": [{"line": "Si 2p3/2", "atom": "Si1", "which_is": "Si in SiH3(NEt2), bonded to 3 H and N, and to Ru of the surface", "atoms_like_it_with_itself": 1, "bond_lengths_ang": {"H": [1.48, 1.48, 1.62], "N": [1.7], "surface Ru": [2.9]}, "height_over_the_clean_face's_outermost_heavy_atom_ang": 1.7, "binding_energy_eV": {"r²SCAN": 100.5, "RPBE": 100.52, "PBEsol": 100.44}, "shifts": [{"from": "free SiH3(NEt2)'s Si bonded to 3 H and N", "eV": {"r²SCAN": -0.83, "RPBE": -0.95, "PBEsol": -0.77}, "initial-state_part_in_r²SCAN_eV": 1.68, "final-state_part_in_r²SCAN_eV": -2.51}], "in_r²SCAN": {"bader_charge_without_and_with_the_hole_e": [2.67, 1.78], "species'_gain_of_bader_electrons_with_the_hole": 0.58, "correction_for_the_hole's_images_already_included_eV": -0.05}}, {"line": "N 1s", "atom": "N2", "which_is": "N in SiH3(NEt2), bonded to 2 C and Si", "atoms_like_it_with_itself": 1, "bond_lengths_ang": {"C": [1.46, 1.46], "Si": [1.7]}, "height_over_the_clean_face's_outermost_heavy_atom_ang": 2.9, "doubt": "With a hole in every cell the work function is under 2 eV, so the species probably draws too many electrons. In one such test, putting the holes twice as far apart cut those by 30%, and the line by 0.11 eV.", "binding_energy_eV": {"r²SCAN": 398.13, "RPBE": 398.21, "PBEsol": 398.26}, "shifts": [{"from": "free SiH3(NEt2)'s N bonded to 2 C and Si", "eV": {"r²SCAN": -0.61, "RPBE": -0.69, "PBEsol": -0.57}, "initial-state_part_in_r²SCAN_eV": 1.29, "final-state_part_in_r²SCAN_eV": -1.9}], "in_r²SCAN": {"bader_charge_without_and_with_the_hole_e": [-1.56, -1.34], "species'_gain_of_bader_electrons_with_the_hole": 0.42, "correction_for_the_hole's_images_already_included_eV": -0.21}}, {"line": "C 1s", "atom": "C3", "which_is": "C in SiH3(NEt2), bonded to 2 H, N and C", "atoms_like_it_with_itself": 2, "bond_lengths_ang": {"H": [1.09, 1.1], "N": [1.46], "C": [1.52]}, "height_over_the_clean_face's_outermost_heavy_atom_ang": 3.1, "doubt": "With a hole in every cell the work function is under 2 eV, so the species probably draws too many electrons. In one such test, putting the holes twice as far apart cut those by 30%, and the line by 0.11 eV.", "binding_energy_eV": {"r²SCAN": 285.63, "RPBE": 285.72, "PBEsol": 285.6}, "shifts": [{"from": "free SiH3(NEt2)'s C bonded to 2 H, N and C", "eV": {"r²SCAN": -0.55, "RPBE": -0.58, "PBEsol": -0.51}, "initial-state_part_in_r²SCAN_eV": 0.92, "final-state_part_in_r²SCAN_eV": -1.47}], "in_r²SCAN": {"bader_charge_without_and_with_the_hole_e": [0.4, -0.73], "species'_gain_of_bader_electrons_with_the_hole": 0.34, "correction_for_the_hole's_images_already_included_eV": -0.29}}, {"line": "C 1s", "atom": "C4", "which_is": "C in SiH3(NEt2), bonded to 3 H and C", "atoms_like_it_with_itself": 2, "bond_lengths_ang": {"H": [1.09, 1.09, 1.09], "C": [1.53]}, "height_over_the_clean_face's_outermost_heavy_atom_ang": 2.9, "doubt": "With a hole in every cell the work function is under 2 eV, so the species probably draws too many electrons. In one such test, putting the holes twice as far apart cut those by 30%, and the line by 0.11 eV.", "binding_energy_eV": {"r²SCAN": 284.4, "RPBE": 284.5, "PBEsol": 284.36}, "shifts": [{"from": "free SiH3(NEt2)'s C bonded to 3 H and C", "eV": {"r²SCAN": -0.88, "RPBE": -0.93, "PBEsol": -0.85}, "initial-state_part_in_r²SCAN_eV": 0.65, "final-state_part_in_r²SCAN_eV": -1.53}], "in_r²SCAN": {"bader_charge_without_and_with_the_hole_e": [0.0, -1.13], "species'_gain_of_bader_electrons_with_the_hole": 0.31, "range_of_the_like_atoms'_initial-state_shifts_from_this_one_eV": [0.0, 0.07], "correction_for_the_hole's_images_already_included_eV": -0.26}}, {"line": "Ru 3d5/2", "atom": "Ru5", "which_is": "surface Ru bonded to H and 9 Ru, and to Si of the species", "atoms_like_it_with_itself": 1, "bond_lengths_ang": {"H": [1.71], "Ru": "2.59 to 2.72", "species Si": [2.9]}, "height_over_the_clean_face's_outermost_heavy_atom_ang": -1.2, "binding_energy_eV": {"r²SCAN": 279.59, "RPBE": 279.63, "PBEsol": 279.62}, "shifts": [{"from": "the substrate's own line", "eV": {"r²SCAN": -0.4, "RPBE": -0.37, "PBEsol": -0.37}, "initial-state_part_in_r²SCAN_eV": -0.44, "final-state_part_in_r²SCAN_eV": 0.04}], "in_r²SCAN": {"bader_charge_without_and_with_the_hole_e": [-0.02, -0.31], "correction_for_the_hole's_images_already_included_eV": 0.0}}], "agreement_of_the_functionals": {"shifts_whose_sign_they_agree_on": 5, "shifts_whose_sign_they_disagree_on": 0, "their_mean_span": "0.09 eV, or 14% of the shifts' mean size"}, "clean_face's_top_atoms'_binding_energies_in_r²SCAN_eV": ["Ru bonded to O and 9 Ru, 1.1 Å deep: 280.10", "Ru bonded to 9 Ru, 1.2 Å deep: 279.49", "Ru bonded to 12 Ru, 3.2 Å deep: 280.20"], "structure": {"about": "In Å, with z along the outward normal. The atoms with lines are numbered, and the rest of the species and the slab's nearest atoms follow.", "cell_ang": [[10.788, 0.0, 0.0], [-5.394, 9.343, 0.0], [0.0, 0.0, 23.0]], "atoms": ["Si1 0.00 0.00 0.00", "N2 0.34 -1.19 1.17", "C3 1.70 -1.67 1.41", "C4 -1.43 -2.99 1.18", "Ru5 -0.21 -0.32 -2.87", "H -0.29 -0.94 -1.28", "H 1.16 0.90 -0.12", "H -1.29 0.65 0.33", "C 1.93 -3.15 1.13", "C -0.72 -1.86 1.92", "H 2.99 -3.38 1.24", "H 1.63 -3.41 0.12", "H 1.38 -3.78 1.83", "H 1.97 -1.45 2.45", "H 2.38 -1.08 0.78", "H -1.46 -1.11 2.22", "H -0.27 -2.24 2.85", "H -0.73 -3.75 0.83", "H -2.17 -3.46 1.82", "H -1.95 -2.59 0.30", "O -2.92 -1.87 -1.70", "O 2.50 -1.87 -1.70", "Ru -0.21 -1.90 -4.93", "Ru -1.58 0.49 -4.93", "Ru 1.16 0.48 -4.93", "Ru -1.48 -2.71 -2.84", "Ru -2.91 -0.22 -2.84", "Ru -1.64 1.99 -2.83", "Ru 1.07 -2.71 -2.84", "Ru 2.50 -0.22 -2.84", "Ru 1.22 1.98 -2.83", "O -0.21 2.81 -1.69", "Ru 2.49 -4.98 -2.93"]}, "run_times": ["the ground state of a slab in VASP, in PBEsol and then RPBE and then r²SCAN (87 atoms): 1,444 s on 16 vCPUs (AMD EPYC).", "a core hole of a slab in VASP, in PBEsol and then RPBE and then r²SCAN, 5 runs (87 atoms): 1,452 to 4,237 s each on 16 vCPUs (AMD EPYC)."]}